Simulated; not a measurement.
{"formula": "Ta2VSe4", "space_group": "C2/m", "property": "band gap", "method": {"name": "HSE06, without phonons or spin–orbit coupling", "program": "dft", "known_error": "In our tests HSE06 left no gap in two magnets that are measured to have one of about 1 eV or more."}, "notes": ["The calculation keeps the crystal's symmetry, so it could miss a gap that needs orbitals or charges to order, or atoms to pair.", "The remaining notes are on the crystal's structure and ground state.", "Without a U, r²SCAN can turn an insulating sulfide or selenide with moments into a metal, as r²SCAN did GaV₄S₈ in our tests, though most such metals had no gap in HSE06 either.", "r²SCAN can give a metal moments that are too large, or that the real one lacks, and can choose the wrong order."], "caution": "The crystal's structure or ground state is in some doubt; see the notes after the results.", "values": {"band_gap_eV": 0.0}, "structure": {"cell": {"a": 13.854, "b": 3.515, "c": 6.298, "beta": 115.7}, "sites": [["Ta", "4i", 0.2559, 0, 0.3224], ["V", "2a", 0, 0, 0], ["Se", "4i", 0.1022, 0, 0.4499], ["Se", "4i", 0.3612, 0, 0.0208]], "relaxed_in": "r²SCAN", "starting_structure": "a calculated one from the Alexandria database"}, "ground_state": {"method": "r²SCAN", "program": "dft", "energy_above_hull_meV_per_atom": 36, "band_gap_eV": 0.0, "band_gap_with_spin_orbit_eV": 0.0, "magnetic_order": "antiferromagnetic"}, "notes_on_the_results": {"notes": ["The remaining notes are on the crystal's structure and ground state.", "In its magnetic order, a distortion shifts atoms by up to 0.02 Å, which is averaged out in the structure that is given."]}, "run_times": {"this_property": ["HSE06 single point with band energies, 2 runs (14 atoms, 64 k-points, bands at 6 k-points, spin-polarised): 65 to 86 s each on 32 vCPUs (Intel Xeon).", "PBEsol+U single point, 6 runs (14 atoms, 8 k-points, spin-polarised): 12 to 17 s each on 4 vCPUs (Intel Xeon), summing to 85 s.", "PBEsol+U search for the lowest filling of the orbitals (14 atoms, 8 k-points, spin-polarised, light settings): 3.2 min on 4 vCPUs (Intel Xeon).", "Together these used 99 vCPU-minutes."]}}